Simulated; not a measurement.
{"series": "Monolayers with W on the site of an anion beside a vacancy on the site of an anion in the same plane of atoms", "what_changes": "the host", "about": "These values are gathered from the members' own records, and the series may have further members that aren't given here. A pair of members is compared in the methods that have both. The methods disagree on it if two put it in opposite orders, each by more than any stated margin, and it's otherwise too close to tell if one is within that margin. Signs are counted likewise. A percentage is null where the mean size is within the margin. Agreement between methods doesn't show that they're right.", "quantities": [{"quantity": "the neutral defect's formation energy, with every element from its own phase, in eV", "methods_and_checks": ["Plane-wave DFT, of single defects or pairs in free-standing monolayers, in cells of 72 to 252 sites at Γ, with no spin–orbit coupling. Each charge's lowest shape and spin was searched for, and charged cells are corrected to a lone defect. HSE06, r²SCAN+rVV10 and rev-vdW-DF2 are relaxed on their own lattices. The screened hybrid, whose exact exchange follows the sheet's screening, is a single point on HSE06's structure. X_Y is X on a site of Y, v a vacancy, ad an adatom and i an interstitial. The levels missed their lab check, by about 15% of the gap against 12 that were measured on substrates, and ordered those no better than chance. HSE06's type of doping was right in 24 of 26 cases. No formation energy was checked against a measurement."], "members": [{"member": "W_S–v_S in WS₂", "HSE06": 9.13, "r²SCAN+rVV10": 9.18, "rev-vdW-DF2": 8.71}, {"member": "W_Se–v_Se in WSe₂", "HSE06": 8.51, "r²SCAN+rVV10": 8.43, "rev-vdW-DF2": 7.84}], "agreement": {"margin": 0.1, "all methods": {"on_each_member's_sign": {"agree": 2, "disagree": 0}, "on_each_pair's_order": {"agree": 1, "disagree": 0}}, "r²SCAN+rVV10 against HSE06": {"on_each_member's_sign": {"agree": 2, "disagree": 0}, "on_each_pair's_order": {"agree": 1, "disagree": 0}, "mean_difference": -0.015, "mean_absolute_difference_as_percent_of_the_mean_size": 0.7, "mean_absolute_difference_in_changes_between_members_as_percent_of_their_mean_size": 21.0}, "rev-vdW-DF2 against HSE06": {"on_each_member's_sign": {"agree": 2, "disagree": 0}, "on_each_pair's_order": {"agree": 1, "disagree": 0}, "mean_difference": -0.545, "mean_absolute_difference_as_percent_of_the_mean_size": 6.2, "mean_absolute_difference_in_changes_between_members_as_percent_of_their_mean_size": 40.3}}}, {"quantity": "the (+1/0) level, in eV above the middle of each method's own gap", "methods_and_checks": ["Plane-wave DFT, of single defects or pairs in free-standing monolayers, in cells of 72 to 252 sites at Γ, with no spin–orbit coupling. Each charge's lowest shape and spin was searched for, and charged cells are corrected to a lone defect. HSE06, r²SCAN+rVV10 and rev-vdW-DF2 are relaxed on their own lattices. The screened hybrid, whose exact exchange follows the sheet's screening, is a single point on HSE06's structure. X_Y is X on a site of Y, v a vacancy, ad an adatom and i an interstitial. The levels missed their lab check, by about 15% of the gap against 12 that were measured on substrates, and ordered those no better than chance. HSE06's type of doping was right in 24 of 26 cases. No formation energy was checked against a measurement."], "members": [{"member": "W_S–v_S in WS₂", "note": "HSE06's gap is 2.36 eV.", "HSE06": -0.67, "screened hybrid": -0.64, "r²SCAN+rVV10": -0.65, "rev-vdW-DF2": -0.71}, {"member": "W_Se–v_Se in WSe₂", "note": "HSE06's gap is 2.08 eV.", "HSE06": -0.68, "screened hybrid": -0.64, "r²SCAN+rVV10": -0.64, "rev-vdW-DF2": -0.67}], "agreement": {"margin": 0.1, "all methods": {"on_each_member's_sign": {"agree": 2, "disagree": 0}, "on_each_pair's_order": {"agree": 0, "disagree": 0, "too_close_to_tell": 1}}, "screened hybrid against HSE06": {"on_each_member's_sign": {"agree": 2, "disagree": 0}, "on_each_pair's_order": {"agree": 0, "disagree": 0, "too_close_to_tell": 1}, "mean_difference": 0.035, "mean_absolute_difference_as_percent_of_the_mean_size": 5.2, "mean_absolute_difference_in_changes_between_members_as_percent_of_their_mean_size": null}, "r²SCAN+rVV10 against HSE06": {"on_each_member's_sign": {"agree": 2, "disagree": 0}, "on_each_pair's_order": {"agree": 0, "disagree": 0, "too_close_to_tell": 1}, "mean_difference": 0.03, "mean_absolute_difference_as_percent_of_the_mean_size": 4.4, "mean_absolute_difference_in_changes_between_members_as_percent_of_their_mean_size": null}, "rev-vdW-DF2 against HSE06": {"on_each_member's_sign": {"agree": 2, "disagree": 0}, "on_each_pair's_order": {"agree": 0, "disagree": 0, "too_close_to_tell": 1}, "mean_difference": -0.015, "mean_absolute_difference_as_percent_of_the_mean_size": 3.7, "mean_absolute_difference_in_changes_between_members_as_percent_of_their_mean_size": null}}}, {"quantity": "the (0/-1) level, in eV above the middle of each method's own gap", "methods_and_checks": ["Plane-wave DFT, of single defects or pairs in free-standing monolayers, in cells of 72 to 252 sites at Γ, with no spin–orbit coupling. Each charge's lowest shape and spin was searched for, and charged cells are corrected to a lone defect. HSE06, r²SCAN+rVV10 and rev-vdW-DF2 are relaxed on their own lattices. The screened hybrid, whose exact exchange follows the sheet's screening, is a single point on HSE06's structure. X_Y is X on a site of Y, v a vacancy, ad an adatom and i an interstitial. The levels missed their lab check, by about 15% of the gap against 12 that were measured on substrates, and ordered those no better than chance. HSE06's type of doping was right in 24 of 26 cases. No formation energy was checked against a measurement."], "members": [{"member": "W_S–v_S in WS₂", "note": "HSE06's gap is 2.36 eV.", "HSE06": 0.66, "screened hybrid": 0.65, "r²SCAN+rVV10": 0.64, "rev-vdW-DF2": 0.64}, {"member": "W_Se–v_Se in WSe₂", "note": "HSE06's gap is 2.08 eV.", "HSE06": 0.55, "screened hybrid": 0.55, "r²SCAN+rVV10": 0.56, "rev-vdW-DF2": 0.58}], "agreement": {"margin": 0.1, "all methods": {"on_each_member's_sign": {"agree": 2, "disagree": 0}, "on_each_pair's_order": {"agree": 0, "disagree": 0, "too_close_to_tell": 1}}, "screened hybrid against HSE06": {"on_each_member's_sign": {"agree": 2, "disagree": 0}, "on_each_pair's_order": {"agree": 0, "disagree": 0, "too_close_to_tell": 1}, "mean_difference": -0.005, "mean_absolute_difference_as_percent_of_the_mean_size": 0.8, "mean_absolute_difference_in_changes_between_members_as_percent_of_their_mean_size": 9.1}, "r²SCAN+rVV10 against HSE06": {"on_each_member's_sign": {"agree": 2, "disagree": 0}, "on_each_pair's_order": {"agree": 0, "disagree": 0, "too_close_to_tell": 1}, "mean_difference": -0.005, "mean_absolute_difference_as_percent_of_the_mean_size": 2.5, "mean_absolute_difference_in_changes_between_members_as_percent_of_their_mean_size": 27.3}, "rev-vdW-DF2 against HSE06": {"on_each_member's_sign": {"agree": 2, "disagree": 0}, "on_each_pair's_order": {"agree": 0, "disagree": 0, "too_close_to_tell": 1}, "mean_difference": 0.005, "mean_absolute_difference_as_percent_of_the_mean_size": 4.1, "mean_absolute_difference_in_changes_between_members_as_percent_of_their_mean_size": 45.5}}}]}